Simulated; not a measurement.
{"formula": "K2AcPuS4", "space_group": "P2/m", "property": "magnetic ground state among collinear orders", "method": {"name": "r²SCAN+rVV10", "program": "dft", "known_error": "On compounds of Ce, Yb and the actinides in our tests, it told rightly whether a magnet has a net moment or is an antiferromagnet in 29 of 41, and gave moments to 30 of 43 that have no magnetic order."}, "notes": ["The moments are spins alone, and a site's is that within a sphere whose radius is about 0.4 of its atom's shortest bond.", "A label such as S2 counts that element's sites, in the structure's order.", "The values with spin–orbit coupling rest on a further run, with no atom moved and the spins started along c. All the others leave it out. A small change in an actinide's spin doesn't show that the coupling matters little.", "A partly filled 5f shell has several states in r²SCAN, and a calculation can end in one that is up to 0.1 eV per atom above the lowest, with another gap and another ranking of the magnetic orders.", "The moments on plutonium are the spins alone, without the orbital moment, which opposes the spin and is usually as large or larger. The real moments on plutonium, and their order, may be quite different, or they may vanish. With five 5f electrons plutonium's real moment is about 1 μB at most, and with six it is zero, so a larger spin here doesn't mean a larger real moment.", "r²SCAN puts the filled 5f levels of plutonium too high and the empty ones too low, so the real gap may be much wider than r²SCAN's.", "With spin–orbit coupling a gap in r²SCAN+rVV10 is usually too narrow, so it needn't be nearer the real one than the gap without."], "caution": "Some of these results are doubtful; see the notes after them.", "values": {"magnetic_order": "ferromagnetic", "kind_of_order_is_decided_in_this_method": false, "net_moment_μB_per_formula_unit": 5.0, "magnetisation_T": 0.25, "site_moments_μB": {"Pu": 4.76, "S2": -0.04}, "with_spin_orbit": {"sizes_of_spin_moments_μB": {"Pu": 4.58}, "net_spin_moment_μB_per_formula_unit": 4.85}, "without_it_on_the_same_k_points": {"sizes_of_spin_moments_μB": {"Pu": 4.76}, "net_spin_moment_μB_per_formula_unit": 5.0}, "list_of_orders": [{"order": "spins opposed in all of the Pu–Pu pairs at 4.29 Å, all at 7.39 Å and none at 7.67 Å", "energy_meV_per_magnetic_atom": -0.7}, {"order": "spins opposed in all of the Pu–Pu pairs at 4.29 Å, all at 7.39 Å and all at 7.67 Å", "energy_meV_per_magnetic_atom": -0.6}, {"order": "spins opposed in all of the Pu–Pu pairs at 4.29 Å, none at 7.39 Å and all at 7.67 Å", "energy_meV_per_magnetic_atom": -0.5}, {"order": "spins opposed in none of the Pu–Pu pairs at 4.29 Å, none at 7.39 Å and all at 7.67 Å", "energy_meV_per_magnetic_atom": -0.4}, {"order": "parallel spins", "energy_meV_per_magnetic_atom": 0}]}, "structure": {"cell": {"a": 7.393, "b": 4.292, "c": 7.672, "beta": 108.83}, "sites": [["K", "1a", 0, 0, 0], ["K", "1e", 0.5, 0.5, 0], ["Ac", "1f", 0, 0.5, 0.5], ["Pu", "1g", 0.5, 0, 0.5], ["S", "2m", 0.2521, 0, 0.7158], ["S", "2n", 0.2771, 0.5, 0.2917]], "relaxed_in": "r²SCAN+rVV10", "starting_structure": "a calculated one from the Alexandria database"}, "ground_state": {"method": "r²SCAN+rVV10", "program": "dft", "energy_above_hull_meV_per_atom": 14}, "notes_on_the_results": {"notes": ["By their coarse meshes of k-points, the list's energies can be several meV off.", "The lowest orders that were compared lie within 1 meV per magnetic atom of each other, so in this method the crystal would order only below about 10 K, if at all, unless other pairs of spins couple more strongly.", "The magnetic order is undecided, since the lowest states are too close to rank with confidence. One of them has opposed spins and no net moment, and the values are for another.", "This is the lowest state found from eight collinear starts. The list's distances and energies, per Pu, are from rougher runs with fewer k-points, on the structure relaxed from parallel spins. With the full k-points, and relaxed only where that promised a gain, the best other state lies 0.2 meV per Pu higher. The gap depends on the order: in r²SCAN+rVV10 and on the same k-points, another state, with opposed spins and no net moment, has a gap that is 0.26 eV wider. The list leaves out further states, from −0.2 up."]}}